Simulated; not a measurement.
{"formula": "BiScTe3", "space_group": "R3m", "property": "phonon spectrum", "method": {"name": "harmonic phonons by finite displacements in r²SCAN+rVV10", "program": "The DFT code for the forces and phonopy 4.13 for the dynamical matrices, with our own scripts for the force constants, their interpolation and the sums", "known_error": "In our tests of r²SCAN on insulators without moments, the highest optical frequency at Γ, without any longitudinal shift, was typically 1.3% from the measured one (91 crystals) and the entropy at 298 K 1.2% (62), with nine in ten within about 6 and 4%, but one soft polar mode was 30% too low. Those tests had phonopy's usual interpolation, and not this one, which hasn't been tested against measurement. It's least sure for the softest sound waves, which it can make too stiff or too soft, and so for the displacements, above all in layers, chains or molecules."}, "notes": ["The force constants are from frozen waves at 4 distinct wavevectors, on a superlattice that is at least 8 Å across.", "The LO–TO splitting is from Born charges and ε∞ found by perturbation theory with r²SCAN.", "The optical frequencies at Γ are without the shift of the longitudinal modes.", "The sums over the modes are given whether or not the crystal survives to each temperature, and leave out anharmonicity and thermal expansion.", "An instability between the calculated wavevectors could be missed, as could a weak one to a uniform strain.", "The Debye temperature is that of a Debye spectrum with the same mean frequency, and can lie far from the usual one, which rests on the sound waves.", "Wavevectors q are in the reciprocal axes of the conventional cell.", "The vibrations are calculated without spin–orbit coupling, which can shift them with such heavy atoms.", "The remaining notes are on the crystal's structure and ground state.", "Without spin–orbit coupling, the gap in r²SCAN+rVV10 of a compound of Pb, Bi or Po can be far wider than the real one, as it is in PbTe and Bi₂Te₃.", "With spin–orbit coupling a gap in r²SCAN+rVV10 is usually too narrow, so it needn't be nearer the real one than the gap without."], "caution": "Some of these results are doubtful; see the notes after them.", "structure": {"cell": {"a": 4.248, "c": 30.965}, "sites": [["Bi", "3a", 0, 0, 0], ["Sc", "3a", 0, 0, 0.2038], ["Te", "3a", 0, 0, 0.3895], ["Te", "3a", 0, 0, 0.5946], ["Te", "3a", 0, 0, 0.8221]], "relaxed_in": "r²SCAN+rVV10", "starting_structure": "a calculated one, made by putting other elements into a structure from the Materials Project or the Crystallography Open Database and relaxing it with the learned potential PET-OMat"}, "values": {"has_imaginary_modes": false, "highest_frequency_cm-1": 243, "optical_frequencies_at_gamma_cm-1": [41, 41, 67, 86, 86, 111, 111, 120, 160, 178, 178, 234], "highest_longitudinal_frequency_at_gamma_cm-1": 243, "frequencies_at_zone_boundary_cm-1": {"q = (0, 0, 3/2)": [17, 17, 32, 42, 42, 65, 82, 82, 112, 112, 123, 160, 178, 178, 243], "q = (1/2, 0, 1/2)": [43, 43, 62, 69, 75, 86, 87, 102, 108, 114, 123, 139, 171, 179, 230], "q = (0, 1/2, 1)": [44, 46, 61, 69, 75, 84, 85, 101, 109, 114, 122, 140, 171, 178, 231]}, "dispersion_cm-1": {"(ζ, 0, 0)": {"ζ = 0": [0, 0, 0, 41, 47, 67, 86, 94, 111, 120, 120, 160, 178, 212, 234], "ζ = 3/8*": [40, 43, 65, 67, 72, 85, 88, 99, 107, 115, 123, 141, 172, 185, 229], "ζ = 3/4*": [34, 40, 58, 58, 68, 77, 84, 100, 108, 116, 126, 147, 174, 202, 224], "ζ = 9/8*": [27, 29, 40, 46, 56, 64, 84, 97, 110, 119, 121, 155, 177, 203, 230], "ζ = 3/2": [44, 46, 61, 69, 75, 84, 85, 101, 109, 114, 122, 140, 171, 178, 231]}, "(ζ, ζ, 0)": {"ζ = 0": [0, 0, 0, 41, 47, 67, 86, 94, 111, 120, 120, 160, 178, 212, 234], "ζ = 1/6*": [35, 46, 60, 67, 69, 78, 86, 97, 108, 115, 126, 143, 174, 205, 219], "ζ = 1/4*": [41, 54, 65, 69, 79, 86, 91, 95, 109, 114, 121, 134, 176, 194, 214], "ζ = 1/3*": [45, 50, 70, 71, 75, 94, 95, 101, 103, 114, 118, 130, 181, 197, 203], "ζ = 1/2": [44, 46, 61, 69, 75, 84, 85, 101, 109, 114, 122, 140, 171, 178, 231]}, "(0, 0, ζ)": {"ζ = 0": [0, 0, 0, 41, 41, 76, 86, 86, 111, 111, 122, 160, 178, 178, 243], "ζ = 3/8*": [7, 7, 11, 41, 41, 74, 85, 85, 112, 112, 122, 160, 178, 178, 243], "ζ = 3/4*": [12, 12, 21, 41, 41, 71, 84, 84, 112, 112, 123, 160, 178, 178, 243], "ζ = 9/8*": [16, 16, 29, 42, 42, 67, 83, 83, 112, 112, 123, 160, 178, 178, 243], "ζ = 3/2": [17, 17, 32, 42, 42, 65, 82, 82, 112, 112, 123, 160, 178, 178, 243]}}, "density_of_states": {"bin_width_cm-1": 20, "percent_of_modes": [0, 5, 12, 18, 17, 15, 9, 3, 7, 4, 4, 4, 0]}, "mean_frequency_cm-1": 108, "mean_frequency_by_element_cm-1": {"Bi": 74, "Sc": 178, "Te": 96}, "debye_temperature_of_the_mean_frequency_K": 207, "widest_gap_cm-1": 11, "branch_groups": [{"branches": 12, "range_cm-1": [0, 160], "kinetic_energy_percent": {"Te": 71, "Bi": 25}}, {"branches": 3, "range_cm-1": [171, 243], "kinetic_energy_percent": {"Sc": 84, "Te": 15}}], "zero_point_energy_meV_per_atom": 20.1, "vibrational_free_energy_meV_per_atom": {"50 K": 19, "100 K": 11, "200 K": -18, "298 K": -59, "600 K": -229, "1000 K": -514}, "vibrational_entropy_J_per_K_mol_atoms": {"50 K": 8.3, "100 K": 19.9, "200 K": 35.2, "298 K": 44.7, "600 K": 61.9, "1000 K": 74.6}, "isochoric_heat_capacity_J_per_K_mol_atoms": {"50 K": 12.9, "100 K": 20.1, "200 K": 23.5, "298 K": 24.3, "600 K": 24.8, "1000 K": 24.9}, "isochoric_specific_heat_at_298_K_J_per_g_K": 0.191, "mean_on_site_force_constant_N_per_m": {"Bi": 87, "Sc": 91, "Te": 79}, "rms_displacement_along_one_axis_at_298_K_Å": {"Bi": 0.115, "Sc": 0.102, "Te": 0.103}, "rms_displacement_along_one_axis_at_0_K_Å": {"Bi": 0.038, "Sc": 0.05, "Te": 0.04}, "rms_displacement_by_axis_at_298_K_Å": {"Bi": {"c": 0.13, "perpendicular to c": 0.106}, "Sc": {"c": 0.107, "perpendicular to c": 0.1}, "Te": {"c": 0.109, "perpendicular to c": 0.1}}}, "ground_state": {"method": "r²SCAN+rVV10", "program": "dft", "energy_above_hull_meV_per_atom": 23, "magnetic_order": "none"}, "notes_on_the_results": {"notes": ["For the interpolation, each force constant, apart from the dipoles' part, which is summed by Ewald's method, is shared among its pair's periodic images, with weights that fall as the seventh power of their distance, and the shares are then adjusted to meet Born and Huang's conditions of rotational invariance and zero stress. That leaves the modes at the superlattice's own wavevectors as they were calculated.", "The zone's boundary is listed only where a wave doubles the cell. The softest mode there has 49% of its kinetic energy on Te and 46% on Bi, and moves the atoms mostly perpendicular to c. Bi moves furthest.", "The displacements are rough, since they rest on long waves that slide layers, chains or molecules past one another.", "The dispersion's lines are in the reciprocal axes of the conventional cell, and run from Γ up to the wave that doubles the primitive cell. A point with * is interpolated, which is least sure for the lowest branches, and can make a real mode imaginary, or an imaginary one real. At ζ = 0 the longitudinal modes have their shift for that direction. On a superlattice under 10 Å across, a low mode with * can be off by half or more, as one was in our test of HfVGe."]}, "run_times": {"this_property": ["r²SCAN+rVV10 single point, 11 runs (5 atoms, 200 k-points): 13 to 30 s each on 4 vCPUs (AMD EPYC), summing to 4.7 min.", "r²SCAN+rVV10 single point, 25 runs (10 atoms, 100 k-points): 16 to 23 s each on 16 vCPUs (AMD EPYC), summing to 7.5 min.", "r²SCAN DFPT permittivity and Born charges with their ground state (5 atoms, 169 k-points, further k-points of its own for the field's response): 39 s on 16 vCPUs (AMD EPYC).", "phonopy, phonon spectrum and thermal properties from given force constants (5 atoms): 2 s on 4 vCPUs (AMD EPYC).", "phonopy, phonon spectrum and thermal properties from given force constants (5 atoms): 3 s on 1 vCPU (Intel Xeon).", "phonopy, phonon density of states from given force constants (5 atoms): 1 s on 1 vCPU (Intel Xeon).", "phonopy, phonon dispersion from given force constants (5 atoms): 1 s on 1 vCPU (Intel Xeon).", "Together these used 2.5 vCPU-hours."]}}